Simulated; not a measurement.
{"material": "Sr₀.₅Pb₀.₅TiO₃/CaZr₀.₅Ti₀.₅O₃ on K₀.₅Na₀.₅TaO₃(001)", "family": "junctions of perovskite oxides", "design": {"substrate": "K0.5Na0.5TaO3", "face": "001", "first": "Sr0.5Pb0.5TiO3", "second": "CaZr0.5Ti0.5O3"}, "junction": "Sr₀.₅Pb₀.₅TiO₃/CaZr₀.₅Ti₀.₅O₃ on K₀.₅Na₀.₅TaO₃(001)", "structure": "perovskite", "substrate": "K₀.₅Na₀.₅TaO₃", "face": "(001)", "method": {"program": "dft", "version": "0.2.0 for most permittivities and relaxations of superlattices", "settings": "PAW at 520 eV. Each layer is relaxed in r²SCAN as a strained bulk crystal. Its band edges are those of a dielectric-dependent hybrid, which is PBE0 with its share of exact exchange set once to the inverse of the layer's electronic permittivity in r²SCAN. r²SCAN adds the shifts from a finer k-mesh and from spin–orbit coupling. The potentials at the atoms of an r²SCAN superlattice line up the two layers, whose middles are held while the interfaces relax, and the barriers are the mean of its two interfaces'."}, "check_against_measurements": {"summary": "The barrier for holes was compared with five measured junctions (Schafranek et al., 2011; Treske et al., 2015; Baniecki et al., 2017; Kim et al., 2019; Hoffmann et al., 2026), which are too few for a verdict. Two of the five are photoemission values that their authors think 0.3 and 0.4 eV too small, and two more junctions were left out since laboratories disagree. Its mean error was 0.58 eV in a value, more than the measured values' mean size of 0.34 eV, and 0.43 eV in a change between two junctions, which beats predicting no change (0.73 eV) only through one of the five. Two barriers calculated as 1.1 eV were measured as 0.16 and 0.30 eV, and one calculated as −0.54 eV as 0.15 eV. HSE06, which hadn't been chosen beforehand, did better on the same five, with 0.37 eV in a value and 0.16 eV in a change. The barrier for electrons did worse than predicting no change, with a mean error of 1.2 eV on six junctions, whose values were derived from valence offsets and gaps, or from tunnelling fits that their authors call underestimates (Kim et al., 2017 and 2019; Cho et al., 2021). Alloys and the gaps are unchecked.", "properties": {"barrier for holes": {"bar": "missed, with too few cases, an error in a change of 0.43 eV, against a bar of 0.35 and 0.73 for predicting no change, and an error in a value of 0.58 eV, against a bar of 0.17", "least_change_taken_as_resolved": "0.75 eV"}}, "failed": {"barrier for electrons": "an error in a change of 0.83 eV, against a bar of 0.13 and 0.27 for predicting no change"}}, "warnings": "An alloy is one small ordered cell, the interfaces are undoped, and the atoms don't vibrate. Whether a layer could be grown, or would relax its strain, separate or take another structure, is untested. Each bulk layer keeps a centre of inversion, so a ferroelectric is calculated unpolarised. The superlattice's free planes can polarise. In five junctions with a titanate, barring their moves in the plane changed the r²SCAN line-up by up to 0.05 eV. Relaxed in the DFT code's r²SCAN, eleven alloys' lattice constants lay from 0.1% below to 0.8% above the interpolated ones, so an alloy's strains can be out by that much. Two B cations in equal amounts are in rock-salt order, whose gap may be far from a random alloy's. The layers share an AO plane at one interface and a BO₂ plane at the other, and the barriers are the mean of the two. Those planes leave no charge even where the cations' valences differ, so any electron gas is left out.", "definitions": "The barrier for electrons is the second layer's conduction edge less the first's, and that for holes is the first's valence edge less the second's. Of the four methods, the last is the result, and the only one that the check against measurements speaks of. The substrate only sets the lattice in the plane. Strain is positive under tension, against a lattice that in an alloy is interpolated linearly between calculated ones.", "barriers_from_the_first_layer_into_the_second_eV": {"r²SCAN": {"electrons": 0.747, "holes": 0.798}, "HSE06": {"electrons": 0.78, "holes": 1.094}, "dielectric-dependent hybrid": {"electrons": 0.953, "holes": 1.271}, "that hybrid with spin–orbit coupling": {"electrons": 0.974, "holes": 1.265}}, "calculated_alignment": "straddling (type I)", "layers": [{"material": "Sr₀.₅Pb₀.₅TiO₃", "is_an_ordered_model_of_an_alloy": true, "strains_along_the_cell_vectors_in_the_plane_percent": [0.41, 0.41], "principal_strains_in_the_plane_percent": [0.41, 0.41], "strain_along_the_growth_percent": -0.3, "mean_bonds_A": {"Ti–O": 1.966}, "mean_B_O_B_angles_degrees": {"in the plane": 174.8, "across the plane": 172.9}, "electronic_permittivity_r2scan": 6.54, "share_of_exact_exchange": 0.153, "orbitals_of_the_edges_r2scan": {"valence": {"O 2p": 0.74, "Pb 6s": 0.259}, "conduction": {"Ti 3d": 0.995}}, "gap_eV": {"r²SCAN": 1.829, "HSE06": 2.642, "dielectric-dependent hybrid": 2.612, "that hybrid with spin–orbit coupling": 2.579}, "structure_before_relaxing_A": {"symbols": ["O", "O", "O", "O", "O", "O", "O", "O", "O", "O", "O", "O", "Ti", "Ti", "Ti", "Ti", "Sr", "Pb", "Sr", "Pb"], "cell": [[5.567, 0.0, 0.0], [0.0, 5.567, 0.0], [0.0, 0.0, 7.820549]], "positions": [[1.252575, 1.530925, -0.195524], [4.036075, 1.252575, 0.195524], [1.530925, 4.314425, -0.195524], [4.314425, 4.036075, 0.195524], [0.278336, 0.0, 1.955137], [2.505164, 2.7835, 1.955137], [1.252575, 1.530925, 4.105798], [4.036075, 1.252575, 3.714751], [1.530925, 4.314425, 4.105798], [4.314425, 4.036075, 3.714751], [-0.278336, 0.0, 5.865412], [3.061836, 2.7835, 5.865412], [0.0, 0.0, 0.0], [2.7835, 2.7835, 0.0], [0.0, 0.0, 3.910275], [2.7835, 2.7835, 3.910275], [2.7835, 0.0, 1.955137], [0.0, 2.7835, 1.955137], [2.7835, 0.0, 5.865412], [0.0, 2.7835, 5.865412]]}, "structure_after_relaxing_A": {"symbols": ["O", "O", "O", "O", "O", "O", "O", "O", "O", "O", "O", "O", "Ti", "Ti", "Ti", "Ti", "Sr", "Pb", "Sr", "Pb"], "cell": [[5.567, 0.0, 0.0], [0.0, 5.567, 0.0], [0.0, 0.0, 7.816382]], "positions": [[1.406156, 1.377436, 7.727107], [4.158935, 1.375619, 0.084476], [1.408065, 4.191381, 7.731906], [4.160844, 4.189564, 0.089275], [0.123126, 0.002828, 1.954096], [2.663673, 2.77979, 1.954096], [1.406156, 1.377436, 3.997466], [4.158935, 1.375619, 3.823715], [1.408065, 4.191381, 3.992667], [4.160844, 4.189564, 3.818916], [5.443874, -0.002828, 5.862287], [2.903327, 2.78721, 5.862287], [0.0, -0.0, -0.0], [2.7835, 2.7835, -0.0], [0.0, -0.0, 3.908191], [2.7835, 2.7835, 3.908191], [2.780218, -0.000149, 1.954096], [-0.010976, 2.782466, 1.954096], [2.786782, 0.000149, 5.862287], [0.010976, 2.784534, 5.862287]]}}, {"material": "CaZr₀.₅Ti₀.₅O₃", "is_an_ordered_model_of_an_alloy": true, "strains_along_the_cell_vectors_in_the_plane_percent": [0.56, 0.56], "principal_strains_in_the_plane_percent": [0.56, 0.56], "strain_along_the_growth_percent": -0.35, "mean_bonds_A": {"Zr–O": 2.092, "Ti–O": 1.972}, "mean_B_O_B_angles_degrees": {"in the plane": 150.5, "across the plane": 148.8}, "electronic_permittivity_r2scan": 4.86, "share_of_exact_exchange": 0.206, "orbitals_of_the_edges_r2scan": {"valence": {"O 2p": 0.991}, "conduction": {"O 2p": 0.034, "Zr 4d": 0.249, "Ti 3d": 0.714}}, "gap_eV": {"r²SCAN": 3.375, "HSE06": 4.516, "dielectric-dependent hybrid": 4.835, "that hybrid with spin–orbit coupling": 4.818}, "structure_before_relaxing_A": {"symbols": ["O", "O", "O", "O", "O", "O", "O", "O", "O", "O", "O", "O", "Zr", "Ti", "Ti", "Zr", "Ca", "Ca", "Ca", "Ca"], "cell": [[5.567, 0.0, 0.0], [0.0, 5.567, 0.0], [0.0, 0.0, 7.802813]], "positions": [[1.252575, 1.530925, -0.195072], [4.036075, 1.252575, 0.195072], [1.530925, 4.314425, -0.195072], [4.314425, 4.036075, 0.195072], [0.278347, 0.0, 1.950703], [2.505153, 2.7835, 1.950703], [1.252575, 1.530925, 4.096479], [4.036075, 1.252575, 3.706334], [1.530925, 4.314425, 4.096479], [4.314425, 4.036075, 3.706334], [-0.278347, 0.0, 5.85211], [3.061847, 2.7835, 5.85211], [0.0, 0.0, 0.0], [2.7835, 2.7835, 0.0], [0.0, 0.0, 3.901407], [2.7835, 2.7835, 3.901407], [2.7835, 0.0, 1.950703], [0.0, 2.7835, 1.950703], [2.7835, 0.0, 5.85211], [0.0, 2.7835, 5.85211]]}, "structure_after_relaxing_A": {"symbols": ["O", "O", "O", "O", "O", "O", "O", "O", "O", "O", "O", "O", "Zr", "Ti", "Ti", "Zr", "Ca", "Ca", "Ca", "Ca"], "cell": [[5.567, 0.0, 0.0], [0.0, 5.567, 0.0], [-0.034846, 0.0, 7.801373]], "positions": [[1.161899, 1.674228, 7.419714], [3.878652, 1.182578, 0.383844], [1.653502, 4.384422, 7.417528], [4.370255, 3.892772, 0.381659], [0.511042, 0.161167, 2.014881], [2.255035, 2.944667, 1.885805], [1.077729, 1.600922, 4.28453], [3.962822, 1.109272, 3.519027], [1.569332, 4.457728, 4.282345], [4.454425, 3.966078, 3.516842], [5.021112, -0.161167, 5.786492], [3.277119, 2.622333, 5.915567], [0.0, 0.0, 0.0], [2.7835, 2.7835, -0.0], [-0.017423, 0.0, 3.900686], [2.766077, 2.7835, 3.900686], [2.829626, -0.244656, 1.93769], [-0.063549, 2.538844, 1.962997], [2.702528, 0.244656, 5.863683], [0.028703, 3.028156, 5.838376]]}}], "superlattice": {"thicknesses_A": {"CaZr₀.₅Ti₀.₅O₃": 21.5, "Sr₀.₅Pb₀.₅TiO₃": 25.4}, "atoms_held": [1, 3, 6, 8, 11, 14, 17, 20, 23, 26, 29, 31, 34, 36, 39, 42, 45, 48, 51, 53, 56, 59, 63, 66, 70, 73, 76, 79, 82, 85, 89, 92, 95, 98, 102, 105, 108, 111, 115, 118], "structure_before_relaxing_A": {"symbols": ["O", "O", "O", "O", "O", "O", "O", "O", "O", "O", "O", "O", "O", "O", "O", "O", "O", "O", "O", "O", "O", "O", "O", "O", "O", "O", "O", "O", "O", "O", "O", "O", "O", "Zr", "Zr", "Zr", "Ti", "Ti", "Ti", "Ti", "Ti", "Zr", "Zr", "Zr", "Ca", "Ca", "Ca", "Ca", "Ca", "Ca", "Ca", "Ca", "Ca", "Ca", "Ca", "O", "O", "O", "O", "O", "O", "O", "O", "O", "O", "O", "O", "O", "O", "O", "O", "O", "O", "O", "O", "O", "O", "O", "O", "O", "O", "O", "O", "O", "O", "O", "O", "O", "O", "O", "O", "O", "O", "O", "Ti", "Ti", "Ti", "Ti", "Ti", "Ti", "Ti", "Ti", "Ti", "Ti", "Ti", "Ti", "Ti", "Sr", "Sr", "Sr", "Pb", "Pb", "Pb", "Sr", "Sr", "Sr", "Sr", "Pb", "Pb", "Pb"], "cell": [[5.567, 0.0, 0.0], [0.0, 5.567, 0.0], [-0.095827, 0.0, 46.857017]], "positions": [[1.100919, 1.674228, 46.475358], [1.161899, 1.674228, 7.419714], [1.127053, 1.674228, 15.221087], [3.843806, 1.182578, 8.185217], [3.80896, 1.182578, 15.98659], [1.592522, 4.384422, 46.473173], [1.653502, 4.384422, 7.417528], [1.618656, 4.384422, 15.218901], [4.335409, 3.892772, 8.183032], [4.300563, 3.892772, 15.984405], [0.511042, 0.161167, 2.014881], [0.476196, 0.161167, 9.816254], [0.44135, 0.161167, 17.617627], [2.255035, 2.944667, 1.885805], [2.220189, 2.944667, 9.687178], [2.185343, 2.944667, 17.488551], [1.077729, 1.600922, 4.28453], [1.042883, 1.600922, 12.085903], [1.008037, 1.600922, 19.887276], [3.962822, 1.109272, 3.519027], [3.927976, 1.109272, 11.3204], [3.89313, 1.109272, 19.121773], [1.569332, 4.457728, 4.282345], [1.534486, 4.457728, 12.083718], [1.49964, 4.457728, 19.885091], [4.454425, 3.966078, 3.516842], [4.419579, 3.966078, 11.318215], [4.384733, 3.966078, 19.119588], [5.021112, 5.405833, 5.786492], [4.986266, 5.405833, 13.587865], [3.277119, 2.622333, 5.915567], [3.242273, 2.622333, 13.71694], [3.207427, 2.622333, 21.518313], [0.0, 0.0, 0.0], [5.532154, 0.0, 7.801373], [5.497308, 0.0, 15.602746], [2.748654, 2.7835, 7.801373], [2.713808, 2.7835, 15.602746], [5.549577, 0.0, 3.900686], [5.514731, 0.0, 11.702059], [5.479885, 0.0, 19.503432], [2.766077, 2.7835, 3.900686], [2.731231, 2.7835, 11.702059], [2.696385, 2.7835, 19.503432], [2.829626, 5.322344, 1.93769], [2.79478, 5.322344, 9.739063], [2.759934, 5.322344, 17.540436], [5.503451, 2.538844, 1.962997], [5.468605, 2.538844, 9.76437], [5.433759, 2.538844, 17.565743], [2.702528, 0.244656, 5.863683], [2.667682, 0.244656, 13.665056], [0.028703, 3.028156, 5.838376], [-0.006143, 3.028156, 13.639749], [-0.040989, 3.028156, 21.441122], [1.310329, 1.377436, 23.318596], [1.310329, 1.377436, 31.134978], [1.310329, 1.377436, 38.95136], [4.063108, 1.375619, 23.492347], [4.063108, 1.375619, 31.308729], [4.063108, 1.375619, 39.125111], [4.158935, 1.375619, 0.084476], [1.312238, 4.191381, 23.323395], [1.312238, 4.191381, 31.139777], [1.312238, 4.191381, 38.956159], [4.065017, 4.189564, 23.497146], [4.065017, 4.189564, 31.313528], [4.065017, 4.189564, 39.12991], [4.160844, 4.189564, 0.089275], [0.0273, 0.002828, 25.361967], [0.0273, 0.002828, 33.178349], [0.0273, 0.002828, 40.994731], [2.567847, 2.77979, 25.361967], [2.567847, 2.77979, 33.178349], [2.567847, 2.77979, 40.994731], [1.310329, 1.377436, 27.405337], [1.310329, 1.377436, 35.221719], [1.31033, 1.377436, 43.038101], [4.063108, 1.375619, 27.231586], [4.063108, 1.375619, 35.047968], [4.063108, 1.375619, 42.86435], [1.312238, 4.191381, 27.400538], [1.312238, 4.191381, 35.21692], [1.312238, 4.191381, 43.033302], [4.065017, 4.189564, 27.226787], [4.065017, 4.189564, 35.043169], [4.065017, 4.189564, 42.859551], [5.348048, 5.564172, 21.453776], [5.348048, 5.564172, 29.270158], [5.348048, 5.564172, 37.08654], [5.348048, 5.564172, 44.902922], [2.8075, 2.78721, 29.270158], [2.8075, 2.78721, 37.08654], [2.8075, 2.78721, 44.902922], [5.471174, 0.0, 23.407871], [5.471174, 0.0, 31.224253], [5.471174, 0.0, 39.040635], [2.687674, 2.7835, 23.407871], [2.687674, 2.7835, 31.224253], [2.687674, 2.7835, 39.040635], [2.7835, 2.7835, -0.0], [5.471174, 0.0, 27.316062], [5.471174, 0.0, 35.132444], [5.471174, 0.0, 42.948826], [2.687674, 2.7835, 27.316062], [2.687674, 2.7835, 35.132444], [2.687674, 2.7835, 42.948826], [2.684392, 5.566851, 25.361967], [2.684392, 5.566851, 33.178349], [2.684392, 5.566851, 40.994731], [5.460198, 2.782466, 25.361967], [5.460198, 2.782466, 33.178349], [5.460198, 2.782466, 40.994731], [2.690956, 0.000149, 21.453776], [2.690956, 0.000149, 29.270158], [2.690956, 0.000149, 37.08654], [2.690956, 0.000149, 44.902922], [5.48215, 2.784534, 29.270158], [5.48215, 2.784534, 37.08654], [-0.08485, 2.784534, 44.902922]]}, "structure_after_relaxing_A": {"symbols": ["O", "O", "O", "O", "O", "O", "O", "O", "O", "O", "O", "O", "O", "O", "O", "O", "O", "O", "O", "O", "O", "O", "O", "O", "O", "O", "O", "O", "O", "O", "O", "O", "O", "Zr", "Zr", "Zr", "Ti", "Ti", "Ti", "Ti", "Ti", "Zr", "Zr", "Zr", "Ca", "Ca", "Ca", "Ca", "Ca", "Ca", "Ca", "Ca", "Ca", "Ca", "Ca", "O", "O", "O", "O", "O", "O", "O", "O", "O", "O", "O", "O", "O", "O", "O", "O", "O", "O", "O", "O", "O", "O", "O", "O", "O", "O", "O", "O", "O", "O", "O", "O", "O", "O", "O", "O", "O", "O", "O", "Ti", "Ti", "Ti", "Ti", "Ti", "Ti", "Ti", "Ti", "Ti", "Ti", "Ti", "Ti", "Ti", "Sr", "Sr", "Sr", "Pb", "Pb", "Pb", "Sr", "Sr", "Sr", "Sr", "Pb", "Pb", "Pb"], "cell": [[5.567, 0.0, 0.0], [0.0, 5.567, 0.0], [-0.095827, 0.0, 46.857017]], "positions": [[1.093872, 1.673756, 46.685343], [1.161899, 1.674228, 7.419714], [1.127128, 1.669052, 15.204793], [3.843806, 1.182578, 8.185217], [3.799808, 1.178605, 15.984563], [1.639171, 4.414117, 46.676647], [1.653502, 4.384422, 7.417528], [1.61349, 4.384712, 15.224508], [4.335409, 3.892772, 8.183032], [4.296935, 3.894228, 15.997742], [0.490909, 0.146666, 2.055008], [0.476196, 0.161167, 9.816254], [0.417707, 0.190129, 17.619448], [2.284872, 2.913907, 1.932626], [2.220189, 2.944667, 9.687178], [2.177634, 2.921621, 17.473119], [1.085084, 1.583752, 4.3105], [1.042883, 1.600922, 12.085903], [0.930636, 1.652313, 19.875877], [3.959732, 1.088561, 3.538735], [3.927976, 1.109272, 11.3204], [3.853913, 1.097617, 19.166772], [1.572049, 4.442773, 4.306102], [1.534486, 4.457728, 12.083718], [1.470857, 4.4573, 19.748105], [4.470552, 3.940706, 3.543184], [4.419579, 3.966078, 11.318215], [4.334598, 3.998042, 19.170358], [5.010481, 5.395579, 5.799945], [4.986266, 5.405833, 13.587865], [3.290804, 2.61213, 5.933355], [3.242273, 2.622333, 13.71694], [3.085132, 2.755539, 21.513152], [0.024893, -0.096804, 0.061764], [5.532154, 0.0, 7.801373], [5.49015, 0.006496, 15.599378], [2.748654, 2.7835, 7.801373], [2.709602, 2.778529, 15.596029], [5.540266, -0.011197, 3.930366], [5.514731, 0.0, 11.702059], [5.504282, -0.012333, 19.493664], [2.774904, 2.778109, 3.933839], [2.731231, 2.7835, 11.702059], [2.656442, 2.744566, 19.481271], [2.817036, 5.317653, 1.936636], [2.79478, 5.322344, 9.739063], [2.751347, 5.30424, 17.546477], [5.513226, 2.503681, 1.974059], [5.468605, 2.538844, 9.76437], [5.415167, 2.555298, 17.606025], [2.698547, 0.242048, 5.872218], [2.667682, 0.244656, 13.665056], [0.033913, 3.025155, 5.845456], [-0.006143, 3.028156, 13.639749], [-0.096925, 3.0063, 21.567908], [1.189736, 1.448814, 23.1674], [1.310329, 1.377436, 31.134978], [1.273868, 1.452218, 38.93404], [3.983573, 1.264533, 23.548147], [4.063108, 1.375619, 31.308729], [4.031882, 1.394778, 39.12983], [3.903878, 1.20191, 0.334309], [1.363345, 4.194593, 23.222863], [1.312238, 4.191381, 31.139777], [1.333578, 4.266017, 38.935531], [4.125076, 4.089673, 23.589102], [4.065017, 4.189564, 31.313528], [4.075858, 4.219202, 39.117372], [4.351689, 3.897789, 0.392808], [0.100944, -0.07981, 25.356383], [0.0273, 0.002828, 33.178349], [0.052427, 0.100892, 40.975925], [2.515852, 2.736148, 25.36037], [2.567847, 2.77979, 33.178349], [2.528485, 2.830002, 40.975483], [1.341112, 1.308263, 27.432399], [1.310329, 1.377436, 35.221719], [1.296577, 1.449944, 43.042919], [4.07334, 1.332904, 27.231295], [4.063108, 1.375619, 35.047968], [4.051166, 1.438749, 42.769774], [1.301356, 4.125334, 27.422082], [1.312238, 4.191381, 35.21692], [1.311153, 4.262093, 43.039602], [4.053054, 4.152036, 27.188305], [4.065017, 4.189564, 35.043169], [4.034942, 4.261371, 42.815944], [5.177008, 5.419195, 21.473238], [5.339197, 5.486053, 29.268418], [5.348048, 5.564172, 37.08654], [5.241413, 5.688, 44.840088], [2.823133, 2.782011, 29.273097], [2.8075, 2.78721, 37.08654], [2.899901, 2.754181, 44.897517], [5.437538, 0.141563, 23.36786], [5.471174, 0.0, 31.224253], [5.474867, -0.094053, 39.018046], [2.699607, 2.887053, 23.413294], [2.687674, 2.7835, 31.224253], [2.690978, 2.71821, 39.045221], [2.742103, 2.73223, 0.064085], [5.485224, 0.122222, 27.305711], [5.471174, 0.0, 35.132444], [5.462769, -0.109769, 42.905854], [2.686035, 2.859419, 27.315023], [2.687674, 2.7835, 35.132444], [2.709174, 2.727124, 42.950701], [2.685487, 5.630497, 25.391969], [2.684392, 5.566851, 33.178349], [2.681041, 5.506735, 40.962173], [5.469542, 2.982005, 25.378831], [5.460198, 2.782466, 33.178349], [5.492155, 2.605713, 40.958709], [2.674776, 0.10654, 21.528027], [2.699957, 0.039896, 29.283907], [2.690956, 0.000149, 37.08654], [2.694205, 0.018744, 44.80294], [5.477425, 2.90647, 29.282141], [5.48215, 2.784534, 37.08654], [-0.080097, 2.650393, 44.819773]]}}, "run_times": ["r²SCAN relaxation of a strained layer in the DFT code, 4 runs (20 atoms): 46 to 70 s each on 16 vCPUs (AMD EPYC, Intel Xeon).", "r²SCAN bands and permittivity of a strained layer in the DFT code, 2 runs (20 atoms): 164 to 248 s each on 16 vCPUs (Intel Xeon).", "r²SCAN, HSE06, dielectric-dependent hybrid and spin–orbit levels of a strained layer in the DFT code, 2 runs (20 atoms): 159 to 164 s each on 16 vCPUs (Intel Xeon).", "r²SCAN relaxation of the superlattice (120 atoms): 485 s on 16 vCPUs (Intel Xeon)."]}